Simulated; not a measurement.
{"formula": "Ta2Ni3S8", "space_group": "Pbam", "property": "point defect", "of": {"defect": "interstitial H"}, "method": {"name": "r²SCAN supercell at one k-point, searched from several starting structures in PBEsol, corrected for its size, and set against HSE06's band edges", "program": "VASP 6.6.1, with our DFT code for the band edges and the permittivity, and pydefect 0.10.1 for the correction"}, "notes": ["Charges from +1 to −1 were calculated, in a supercell of 78 atoms whose images lie 10.0 Å apart. There, at one mean-value k-point, away from Γ, VASP relaxed twelve defect structures with PBEsol, and then, with r²SCAN, the best at each charge that the defect held. A relaxation stops, often at its first step in the second functional, once it is predicted to gain under 4 meV more in the first or 8 meV in the second, and that gain is counted. One that runs out of steps may have up to 50 meV left. The size correction (after Kumagai and Oba) uses a static permittivity of 12.1 to 17.7 by axis.", "H₂ is taken as no richer than at 1000 K and 1 bar, and all else is at 0 K. Steam and hydrogen's other gaseous compounds are counted only as solids at 0 K, so in a crystal that hydrogen reduces easily the true formation energy is higher.", "Only its likeliest places were calculated, so a lower one may have been missed. Only the nearest neighbours are listed, so longer bonds may be left out."], "caution": "Some of these results are doubtful; see the notes after them.", "values": {"host_band_gap_eV": 1.09, "stable_charges": [1, 0], "further_charges_may_be_stable": true, "transition_levels": [{"charges": "+1/0", "above_valence_band_eV": null, "below_conduction_band_eV": null}], "formation_energy_with_fermi_level_at_valence_band_top_eV": {"+1": 0.27, "0": null}, "formation_energy_with_fermi_level_in_mid_gap_eV": 0.81, "growth_for_these_energies": {"favours_the_defect": "most", "chemical_potentials_from_elements_at_0_K_eV": {"H": -0.71}, "in_equilibrium_with": ["H₂ gas at 1000 K and 1 bar"]}, "unpaired_electrons": {"+1": 0, "0": 1}}, "structure": {"cell": {"a": 10.36, "b": 14.264, "c": 3.327}, "sites": [["Ni", "2a", 0, 0, 0], ["Ni", "4g", 0.1484, 0.2681, 0], ["Ta", "4h", 0.1888, 0.8742, 0.5], ["S", "4g", 0.015, 0.8455, 0], ["S", "4g", 0.2122, -0.0002, 0], ["S", "4h", 0.0788, 0.3604, 0.5], ["S", "4h", 0.2321, 0.7086, 0.5]], "relaxed_in": "r²SCAN", "starting_structure": "a measured one from the Crystallography Open Database"}, "ground_state": {"method": "r²SCAN", "program": "our DFT code", "energy_above_hull_meV_per_atom": 0, "magnetic_order": "none"}, "notes_on_the_results": {"notes": ["Aligned by the mean electrostatic potential, HSE06's valence-band top lies 0.41 eV below r²SCAN's, and its conduction-band bottom 0.04 eV below r²SCAN's, whose gap is 0.72 eV with the supercell's settings. These values leave out spin–orbit coupling, which hardly changes the ground state's gap. Unless it is said below, a deep level stays put while those edges move, so its depth changes by that edge's shift.", "It isn't known whether the defect can turn negative.", "At a charge of +1, it has 1 S at 1.42 Å. At a charge of 0 the defect has the localised electron. 27% of its orbital is on one Ni, with 19% on another Ni and 8% on one S nearby. The first Ni's 5 bonds to S, of 2.20 to 2.35 Å, change by between −0.03 and +0.06 Å. Farther out, one H at 3.33 Å moves most, by 0.14 Å.", "The following capture's numbers are only for information, and aren't settled, since the energy of one of its two charges isn't. At a charge of 0 the defect can capture a hole from the valence-band top, which frees 0.76 eV. The atoms then move, by 1.6 amu^½ Å in mass-weighted distance, and give 0.14 eV to phonons, so the emission peaks at 0.63 eV. Of that relaxation, 0.03 eV is the correction for the cell's size, mostly for the ions' polarisation beyond it. The motion and its forces are only those within the cell. By the forces that set off that motion, the phonons' mean energy is 52 meV, and so the Huang–Rhys factor is 2.7. That makes the band 0.20 eV wide at half its height in the cold, and 0.23 eV at 300 K. The two states' parabolas cross 0.70 eV up, which is the classical barrier to capture without light. Any error in HSE06's gap passes into these energies.", "These further numbers aren't settled. A state at a charge of −1 isn't counted, since this method can't put a further, loosely held electron on the same footing as the trapped first one. If it is counted, then by r²SCAN's own states, at +1, 0 and −1, without the trapped one, (0/−1) lies 0.10 eV below the conduction-band bottom. A carrier in a wide orbital is counted from its band edge there, and moves with it from r²SCAN to HSE06. The energy of so spread an electron depends on the cell. At its one k-point, the perfect crystal's lowest empty level lies 0.21 eV above the conduction-band bottom.", "At a charge of 0 the electron is loosely trapped. In our tests such ones came out up to 1.1 eV deeper than in HSE06, so that charge's energy and levels aren't settled.", "These numbers aren't settled, and are only for information. With the Fermi level at the valence-band top, the formation energy came out at 1.03 eV at a charge of 0. A localised carrier's energy is from an orbital of the distorted cell without it, and moves with its band edge from r²SCAN to HSE06. Counted from the valence-band top, the runs put the level (+1/0) at 0.77 eV.", "The remaining notes are on the crystal's structure and ground state.", "At its size, the gap in r²SCAN is typically 20 to 40% too narrow, by our tests, and can be under half the real one."], "on_the_method": {"known_error": "This sort of defect wasn't checked systematically, but donors' levels deeper than 0.1 eV were 0.4 eV from measured ones on average, and anion vacancies' 0.6 eV; formation energies were 0.5 eV off for Schottky and Frenkel pairs, nearly all in halides, and a like calculation of neutral oxygen vacancies was 0.8 eV off."}}, "run_times": {"this_property": ["Our DFT code, HSE06 single point with band energies (26 atoms, 32 k-points, bands at 6 k-points): 5.5 min on 32 vCPUs (AMD EPYC).", "Our DFT code, HSE06 single point (26 atoms, 32 k-points): 3.2 min on 32 vCPUs (AMD EPYC).", "Our DFT code, r²SCAN single point with band energies (26 atoms, 40 k-points, bands at 4 k-points): 34 s on 4 vCPUs (AMD EPYC).", "Our DFT code, r²SCAN DFPT Γ-point phonons, permittivity and Born charges with their ground state (26 atoms, 60 k-points, 144-point k-mesh for the density and further k-points of its own for the field's response): 17 s on one H100 GPU.", "pydefect, finite-size charge corrections, 18 runs: 2 to 6 s each on 4 vCPUs (AMD EPYC), summing to 57 s.", "Its runs, timed or not, include those on the perfect crystal, and any on an element, but not those behind its hull of competing phases."]}}